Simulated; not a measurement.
{"formula": "RbK2VF5", "space_group": "Immm", "property": "effective masses", "method": {"name": "r²SCAN+U without spin–orbit coupling or phonons, as the bare bands' conductivity masses, averaged over each edge's carriers at 300 K", "program": "The DFT code and BoltzTraP2 26.3.1"}, "notes": ["A carrier's mass is the harmonic mean over directions.", "The distance to the next band is the least at one k-point, among the states within 0.1 eV of the edge.", "The masses are averaged over magnetic domains.", "The moments are held in their order, which a real crystal may have lost at 300 K. Another order, even of nearly the same energy, can halve or double a heavy mass.", "Values are capped at 50 mₑ. A heavier mass is only rough, and the interpolation's noise can make it far too light.", "These masses can depend strongly on the U, and with the same U two codes differed by a quarter in one of our tests. Real carriers in such a crystal may hop as small polarons, which are left out.", "The remaining notes are on the crystal's structure and ground state.", "In our tests on five chlorides and bromides, the gap in r²SCAN with a U was up to 1.5 eV too narrow. We have tested no fluoride, whose gap may be several eV too narrow.", "r²SCAN+U can choose the wrong magnetic order, or give one to a crystal that really has none."], "caution": "Some of these results are doubtful; see the notes after them.", "structure": {"cell": {"a": 4.107, "b": 6.143, "c": 12.316}, "sites": [["Rb", "2a", 0, 0, 0], ["K", "4j", 0.5, 0, 0.2866], ["V", "2c", 0.5, 0.5, 0], ["F", "2d", 0.5, 0, 0.5], ["F", "8l", 0, 0.2335, 0.3761]], "relaxed_in": "r²SCAN+U (U = 1 eV on V)", "starting_structure": "a calculated one from the Alexandria database"}, "values": {"electron_mass_mₑ": 0.59, "electron_masses_by_direction_mₑ": {"along c": 0.57, "along b": 0.6, "along a": 0.6}, "electron_density_of_states_mass_mₑ": 0.58, "effective_density_of_conduction_states_at_300_K_per_cm3": 1.1e+19, "distance_to_the_next_conduction_band_of_its_spin_eV": 1.82, "hole_mass_mₑ": "over 50", "hole_masses_by_direction_mₑ": {"along c": "over 50", "along b": "over 50", "along a": "over 50"}, "hole_density_of_states_mass_mₑ": 39, "effective_density_of_valence_states_at_300_K_per_cm3": 6e+21, "distance_to_the_next_valence_band_of_its_spin_eV": 0.02}, "ground_state": {"method": "r²SCAN+U", "program": "dft", "energy_above_hull_meV_per_atom": 6, "magnetic_order": "antiferromagnetic"}, "notes_on_the_results": {"notes": ["Holes: 400 mₑ along c, 410 along b and 530 along a, with a harmonic mean of 440. Their density-of-states mass, with all bands and valleys, is 38.7 mₑ. At the edge's own wavevector, the next band of its spin lies 0.04 eV lower. Among the states within 0.1 eV of the edge, that vertical distance falls to about 0.02 eV.", "The magnetic cell is twice as large as the crystal's primitive cell. That folds the bands, so the next band can be the same one, brought from another wavevector."], "on_the_method": {"known_error": "We have no test on magnets or on bands as narrow as its holes', whose masses depend strongly on the functional and the U, and whose real carriers often hop as small polarons."}}, "run_times": {"this_property": ["r²SCAN+U single point with band energies, 5 runs (18 atoms, 150 k-points, spin-polarised): from 30 s (bands at 55 k-points) to 97 s (bands at 320 k-points) on 16 vCPUs (Intel Xeon), summing to 4.5 min.", "BoltzTraP2, band interpolation and Boltzmann transport (18 atoms, 8 bands, 242 irreducible k-points): 4 s on 4 vCPUs (AMD EPYC).", "Together these used 71 vCPU-minutes."]}}